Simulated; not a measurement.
{"conductor": "RuAl (CsCl type)", "space_group": "Pm-3m (221)", "shape": "a free-standing wire along [100]", "atoms_in_the_bare_cut's_repeat": "Al8Ru8", "nominal_diameter_nm_at_r²SCAN's_lattice": 0.95, "series": ["The wires of RuAl (CsCl type) along [100]"], "about": "The ballistic conductance counts the channels that are open along the current, with the atoms at rest. It's the most that this perfect periodic structure could pass, with ideal contacts, and isn't a resistivity: a real line conducts far less once it's longer than a mean free path, and roughness can scatter its surface's states most.", "method": "Plane-wave PAW DFT in VASP, in r²SCAN, PBEsol and RPBE, at 450 eV, with the datasets Al and Ru_pv, about 11 Å of vacuum and no dipole correction. The structure is r²SCAN's, and in PBEsol and RPBE it's scaled evenly to that method's own bulk volume, without being relaxed again. The self-consistent run, which gives the work function, has a Gaussian smearing of 0.06 eV, and k-points that span 60 Å or more. In its fixed potential we took the bands and their slopes at 66 k-points in r²SCAN, on a mesh that is 3 times as fine near the Fermi level. Our own script then continued each level linearly across its cell of that mesh, found the chemical potential at 300 K, and averaged the number of open channels over the electrons' energies. The bulk's values are calculated likewise, along the same direction. The nominal diameter and cross-section are those of a cylinder that holds the conductor's atoms at the bulk's mean volume for an atom. The excess energy is at 0 K, over as much of the bulk crystal as its atoms make. 1 fΩ m² is 10⁻¹⁵ Ω m², and one quantum is 77.5 µS.", "structure_found_by": "Of the round cuts of about this diameter through the crystal, we took the one that breaks the fewest bonds for its girth and keeps near the formula, by a count of bonds and not by DFT. It keeps r²SCAN's bulk lattice along its axis, in the shortest repeat. PBEsol relaxed all its atoms, both as cut and from a shaken start with no symmetry. The shaken one ended no lower, to within 6 meV, so r²SCAN then relaxed the other. Longer repeats and other packings weren't searched, so it needn't be the lowest form, and a real wire might reconstruct or break up. r²SCAN's relaxation has 0.1 eV of smearing, and k-points that span 40 Å or more. With those it also tried a start with parallel moments and one with mixed signs. The cell is 0.114 eV lower with moments, so it was relaxed again with them, and the other methods start from those. Each method's final run also started from larger moments, whose state is taken, with no further relaxation, if it's over 3 meV lower. r²SCAN was also searched again with its final run's settings, from parallel and mixed moments, and the lowest settled state is taken if it's over 3 meV lower, in that method alone and with no further relaxation. Another magnetic order may be lower still.", "tests": "Our sums gave free electrons' exact conductance within 1% in one, two and three dimensions, but they can miscount at a node or a small gap, usually upwards, unless the mesh there is very fine. Several metals' bulk conductances are within about 1% of those that a second code, our DFT code, gave by another method, and CoSi's and CuAl2's within 3%. A finer mesh moved most tested bulks' by at most about 1%. In six wires, of Cu, Ru, Mo, NiAl, CoSi and NbAs, a cutoff of 600 eV, 5 Å more vacuum or denser k-points in the self-consistent run moved r²SCAN's conductance by at most 1.3%, its excess energy by 0.2% and its work function by 0.09 eV (2%). Two other settings matter more. ", "lab_check": "The conductance hasn't been checked against measurements. The work functions missed our check, on 24 clean faces of ten elements, in films of 1.5 nm or more, against Derry, Kern and Worth's recommended values (as arXiv:1902.07811 quotes them). On average r²SCAN's were 0.28 eV (5.9%) off, PBEsol's 0.20 eV (4.2%) and RPBE's 0.41 eV (8.7%), mostly too low, where our mark was 5%. Their changes between faces were 38 to 43% off, against a mark of 35%, though about 89% had the right sign.", "doubts": ["Some of these results are doubtful; see the notes after them."], "results": {"r²SCAN": {"ballistic_conductance_along": {"[100]": {"in_quanta_of_2e2_over_h": 11.0, "per_area_of_the_cross_section_per_fOhm_m2": 1.2, "the_bulk's_per_fOhm_m2": 1.27, "over_the_bulk's": 0.949, "quanta_with_the_chemical_potential_shifted_by_eV": {"-0.2": 13.3, "-0.1": 12.2, "+0.1": 11.3, "+0.2": 11.3}, "percent_in_the_up_spin": 45, "conductivity_over_the_bulk's_if_all_states_had_one_lifetime": 0.769}}, "density_of_states_at_the_chemical_potential_per_eV_and_atom_of_the_conductor": 0.727, "the_bulk's_density_of_states": 0.773, "work_function_eV": 4.32, "excess_energy_eV_per_atom": 0.96, "excess_energy_per_nominal_surface_J_m2": 2.76, "moments_in_the_atoms'_spheres_muB": {"least": -0.02, "most": 0.85, "sum": 4.08}}, "PBEsol": {"lengths_scaled_by": 0.9978, "ballistic_conductance_along": {"[100]": {"in_quanta_of_2e2_over_h": 12.9, "per_area_of_the_cross_section_per_fOhm_m2": 1.41, "the_bulk's_per_fOhm_m2": 1.28, "over_the_bulk's": 1.1, "quanta_with_the_chemical_potential_shifted_by_eV": {"-0.2": 13.8, "-0.1": 12.4, "+0.1": 12.6, "+0.2": 11.1}, "percent_in_the_up_spin": 46, "conductivity_over_the_bulk's_if_all_states_had_one_lifetime": 0.767}}, "density_of_states_at_the_chemical_potential_per_eV_and_atom_of_the_conductor": 1.2, "the_bulk's_density_of_states": 0.794, "work_function_eV": 4.39, "excess_energy_eV_per_atom": 0.998, "excess_energy_per_nominal_surface_J_m2": 2.88, "moments_in_the_atoms'_spheres_muB": {"least": 0.0, "most": 0.29, "sum": 0.64}}, "RPBE": {"lengths_scaled_by": 1.0125, "ballistic_conductance_along": {"[100]": {"in_quanta_of_2e2_over_h": 13.0, "per_area_of_the_cross_section_per_fOhm_m2": 1.38, "the_bulk's_per_fOhm_m2": 1.24, "over_the_bulk's": 1.11, "quanta_with_the_chemical_potential_shifted_by_eV": {"-0.2": 13.2, "-0.1": 12.4, "+0.1": 12.6, "+0.2": 10.7}, "percent_in_the_up_spin": 47, "conductivity_over_the_bulk's_if_all_states_had_one_lifetime": 0.77}}, "density_of_states_at_the_chemical_potential_per_eV_and_atom_of_the_conductor": 1.17, "the_bulk's_density_of_states": 0.855, "work_function_eV": 4.19, "excess_energy_eV_per_atom": 0.835, "excess_energy_per_nominal_surface_J_m2": 2.34, "moments_in_the_atoms'_spheres_muB": {"least": 0.0, "most": 0.42, "sum": 1.3}}, "PBEsol+SOC": {"no_result": "It's magnetic in PBEsol, and we added spin–orbit coupling only where there are no moments."}}, "agreement_on_the_conductance_per_area": {"[100]": {"range_across_methods_as_percent_of_their_mean": 15, "it_is": "above the bulk's in some methods, and below it in others"}}, "inside_the_wire": {"about": "In r²SCAN. The shares of the conductance along [100] weigh each state by its projections on the atoms' spheres, which favour d orbitals.", "a_bond_joins_atoms_of_the_ideal_cut_within_A": 3.1, "percent_of_the_bulk's_bonds_lost": 27, "mean_change_in_a_bond's_length_percent": -1.3, "widest_distance_across_between_nuclei_A": 8.7, "percent_of_atoms_that_lost_a_bond": 75, "percent_of_the_conductance_on_those": 77}, "structure_in_r²SCAN": {"repeat_A": [[2.983, 0.0, 0.0]], "currents'_directions": {"[100]": [1.0, 0.0, 0.0]}, "atoms_A": [["Ru", 0.0, 4.975, 7.143], ["Al", 1.492, 6.444, 8.617], ["Al", 1.492, 3.506, 8.617], ["Ru", 0.0, 4.975, 10.091], ["Al", 1.492, 6.443, 5.64], ["Al", 1.492, 3.507, 5.64], ["Ru", 0.0, 7.901, 7.072], ["Ru", 0.0, 2.049, 7.071], ["Ru", 0.0, 7.901, 10.163], ["Ru", 0.0, 2.049, 10.162], ["Al", 1.492, 6.443, 11.594], ["Al", 1.492, 3.507, 11.594], ["Ru", 0.0, 4.975, 4.252], ["Al", 1.492, 9.156, 8.617], ["Al", 1.492, 0.794, 8.617], ["Ru", 0.0, 4.975, 12.982]], "their_moments_muB": [0.17, -0.01, -0.01, 0.17, -0.02, -0.02, 0.57, 0.57, 0.57, 0.57, -0.02, -0.02, 0.91, -0.02, -0.02, 0.91]}, "notes_on_the_results": {"doubts": ["It has moments in r²SCAN, unlike the bulk in these runs. r²SCAN tends to overestimate a metal's moments, so they may be too large or spurious.", "The methods differ by over half on the largest moment, which is part of their spread."]}, "run_times": ["r²SCAN relaxation of a bulk crystal, in VASP (2 atoms): 20 s on 16 vCPUs (AMD EPYC).", "r²SCAN bands of a bulk crystal, in VASP (2 atoms): 431 s on 16 vCPUs (Intel Xeon).", "PBEsol relaxation of a bulk crystal, in VASP, 2 runs (2 atoms): 6 to 12 s each on 16 vCPUs (AMD EPYC, Intel Xeon).", "PBEsol bands of a bulk crystal, in VASP (2 atoms): 132 s on 16 vCPUs (Intel Xeon).", "RPBE relaxation of a bulk crystal, in VASP, 2 runs (2 atoms): 7 to 16 s each on 16 vCPUs (AMD EPYC).", "RPBE bands of a bulk crystal, in VASP (2 atoms): 176 s on 16 vCPUs (Intel Xeon).", "PBEsol bands with spin–orbit coupling of a bulk crystal, in VASP (2 atoms): 924 s on 16 vCPUs (AMD EPYC).", "PBEsol relaxation of a wire, in VASP, 2 runs (16 atoms): 164 to 188 s each on 32 vCPUs (AMD EPYC).", "r²SCAN relaxation of a wire, in VASP, 2 runs (16 atoms): 334 to 478 s each on 32 vCPUs (AMD EPYC).", "r²SCAN single point of a wire, in VASP, 5 runs (16 atoms): 272 to 601 s each on 32 vCPUs (AMD EPYC, Intel Xeon).", "r²SCAN relaxation of a wire, in VASP, which ended unfinished (16 atoms): 796 s on 32 vCPUs (AMD EPYC).", "r²SCAN bands of a wire, in VASP (16 atoms): 2,182 s on 32 vCPUs (Intel Xeon).", "r²SCAN single point of a bulk crystal, in VASP (2 atoms): 65 s on 16 vCPUs (AMD EPYC).", "PBEsol bands of a wire, in VASP (16 atoms): 887 s on 32 vCPUs (AMD EPYC).", "PBEsol single point of a wire, in VASP (16 atoms): 149 s on 32 vCPUs (AMD EPYC).", "PBEsol single point of a bulk crystal, in VASP (2 atoms): 18 s on 16 vCPUs (AMD EPYC).", "RPBE bands of a wire, in VASP (16 atoms): 864 s on 32 vCPUs (Intel Xeon).", "RPBE single point of a wire, in VASP (16 atoms): 168 s on 32 vCPUs (AMD EPYC).", "RPBE single point of a bulk crystal, in VASP (2 atoms): 31 s on 16 vCPUs (AMD EPYC)."]}